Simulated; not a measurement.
{"formula": "Sc4Pd2AgAu", "space_group": "R-3m", "property": "electric field gradients and quadrupole couplings", "method": {"name": "r²SCAN", "program": "our DFT code", "known_error": "These runs use's own PAW data, which differ from the ground state's."}, "notes": ["The gradients are for atoms at rest. Vzz is the tensor's principal value of largest size. A coupling is the size of eQVzz/h, for the isotope's tabulated quadrupole moment Q (Stone, IAEA, INDC(NDS)-0833, 2021). A site's number counts its element's sites in the structure's order.", "Spin–orbit coupling is left out, which can move the gradients at and beside Au. In our tests it moved some heavy elements' by next to nothing, and Bi's in Bi₂Se₃ by over half."], "caution": "Some of these results are doubtful; see the notes after them.", "structure": {"cell": {"a": 4.73, "c": 23.212}, "sites": [["Sc", "6c", 0, 0, 0.126], ["Sc", "6c", 0, 0, 0.376], ["Pd", "6c", 0, 0, 0.2527], ["Ag", "3a", 0, 0, 0], ["Au", "3b", 0, 0, 0.5]], "relaxed_in": "r²SCAN", "starting_structure": "a calculated one from the Alexandria database"}, "values": {"sites": {"Sc1": {"Vzz_1e21_V_per_m2": 0.41, "asymmetry": 0.0, "isotope": "45Sc", "quadrupole_coupling_size_MHz": 2.17, "highest_NQR_line_MHz": 0.465}, "Sc2": {"Vzz_1e21_V_per_m2": -0.41, "asymmetry": 0.0, "isotope": "45Sc", "quadrupole_coupling_size_MHz": 2.17, "highest_NQR_line_MHz": 0.465}, "Pd": {"Vzz_1e21_V_per_m2": 0.05, "asymmetry": 0.0, "isotope": "105Pd", "quadrupole_coupling_size_MHz": 0.759, "highest_NQR_line_MHz": 0.228}, "Ag": {"Vzz_1e21_V_per_m2": -1.07, "asymmetry": 0.0}, "Au": {"Vzz_1e21_V_per_m2": 2.64, "asymmetry": 0.0, "Vzz_axis": "along c (towards a neighbouring Sc)", "isotope": "197Au", "quadrupole_coupling_size_MHz": 35.0, "highest_NQR_line_MHz": 17.5}}}, "ground_state": {"method": "r²SCAN", "program": "our DFT code", "energy_above_hull_meV_per_atom": 23, "magnetic_order": "none"}, "notes_on_the_results": {"notes": ["At Au, a coarser mesh of k-points changes the gradient by 6%.", "By Löwdin's projections in our DFT code, Au's d orbitals hold 9.57 electrons, and dxy + dx²−y² − (dxz + dyz)/2 − dz² is 0.00, with z along the axis of Vzz. These counts move charge from anions to cations, so they compare only between sites with like neighbours, and to about 0.03 electron. A positive imbalance makes Vzz more positive, but uneven p orbitals, which aren't counted, often outweigh it.", "The gradient at Pd is what is left of large parts that cancel. In our repeats of gradients over 0.3 × 10²¹ V/m² that passed our other checks, our DFT code's and VASP's sizes differed by over a quarter at 3 of 36 sites of Pd.", "The gradient at Au is less sure than the known error says. Those of linear gold(I) were 11 to 38% too small, and those of square-planar gold(III) up to 1.9 mm/s off, most of all where the measured one is near zero.", "At Sc1, Sc2, Pd and Ag, a coarser mesh of k-points may change the gradient by up to a quarter, or by 0.04 × 10²¹ V/m² where it is small."]}, "run_times": {"this_property": ["Our DFT code, r²SCAN single point with electric field gradients (8 atoms, 2,916 k-points): 44 s on 4 vCPUs (Intel Xeon).", "Our DFT code, r²SCAN single point with electric field gradients on a coarser k-mesh as a check (8 atoms, 1,372 k-points): 49 s on 4 vCPUs (Intel Xeon).", "Our DFT code, r²SCAN single point (8 atoms, 784 k-points): 32 s on 4 vCPUs (AMD EPYC).", "Together these used 8.3 vCPU-minutes."]}}